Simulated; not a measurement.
{"material": "Fm-3m Pd(100) on Fm-3m ThP(100)", "family": "joints between two conductors", "design": {"substrate": "ThP", "film": "Pd", "fit": 1}, "method": "One abrupt interface between two stoichiometric slabs in vacuum, at 0 K, with the film strained to the substrate. Indices are on the axes of each space group's standard setting. Each crystal was relaxed beforehand in r²SCAN+rVV10 in VASP. The learned potential PET-MAD ranked its faces and endings, and with D3 chose the arrangement, and but for magnetic metals and some other magnets set the film's thinning and inner displacements and each slab's far face, which DFT holds as they are. r²SCAN+rVV10 in our DFT code (PAW, 480 eV, dipole correction) relaxed up to 6 Å on each side of the interface, and the same atoms of each slab alone, for up to three pairs of endings. The values are those of the pair with the highest work of separation less the cost of its two cuts, which is the potential's less what the bare slabs gain in DFT.", "check_against_measurements": {"summary": "The works were compared with published values for 30 pairs. The 6 pairs of solid elements, whose values rest on estimated surface energies, were 0.27 J/m² off (root mean square), but the 24 of a metal on a carbide, nitride or boride, mostly measured as liquid drops and then raised by 28% (the median by which the solid metals' calculated surface energies exceed their liquids' measured surface tensions), were 1.3 J/m² too high on average, and their differences hardly beat predicting none (1.15 against 1.26 J/m²). The work functions of 41 faces, nearly all of elements, were 0.31 eV off, and 0.11 eV too low on average. Works between other compounds, and the distance, are unchecked. About a fifth of the library was added after this comparison: most of its magnets, ordered alloys and semimetals, every crystal of over 24 atoms, and those with Pr, Nd or a noble gas.", "properties": {"work of separation": {"bar": "missed, with an error in a change of 1.18 J/m², against a bar of 0.45 and 1.44 for predicting no change", "least_change_taken_as_resolved": "1.45 J/m²"}, "contact potential": {"bar": "missed, with an error in a change of 0.41 eV, against a bar of 0.30 and 0.82 for predicting no change", "least_change_taken_as_resolved": "0.45 eV"}}}, "warnings": ["Nothing tests how far the two crystals would react in time, or whether this interface could be grown. Other faces, endings or oxygen contents can give very different values."], "substrate": {"formula": "ThP", "space_group": "Fm-3m", "lattice_lengths_A": [5.854, 5.854, 5.854], "face": "(100)", "cells_in_the_ending": 1, "outer_planes_before_relaxing": "ThP, ThP at 2.9 Å", "on_the_relaxed_bare_face": "each element's outermost atom lies at a depth of 0.0 Å for P and 0.2 Å for Th", "bare_work_function_eV": 2.93}, "film": {"formula": "Pd", "space_group": "Fm-3m", "lattice_lengths_A": [3.897, 3.897, 3.897], "face": "(100)", "cells_in_the_ending": 1, "outer_planes_before_relaxing": "Pd, Pd at 1.9 Å", "note": "The lattice lengths are the unstrained crystal's, and the bare levels the strained film's.", "bare_work_function_eV": 5.17}, "fit": "9 cells of Pd(100) on 4 of ThP(100), with [01-1] along [011], in 68.5 Å² and 86 atoms; the film is strained by +0.1% and +0.1% in the plane and −0.1% along its normal", "values": {"work_of_separation_J_per_m2": 3.6, "shortest_distance_across_A": 2.32, "contact_potential_eV": 2.24}, "standard_errors": {}, "definitions": {"work_of_separation_J_per_m2": "The energy to part the interface into two relaxed slabs, with the film still strained.", "shortest_distance_across_A": "The shortest distance between an atom of the substrate and one of the film.", "contact_potential_eV": "The film's work function less the substrate's, on the bare faces that join."}, "search": ["the learned potential PET-MAD, with D3's dispersion, relaxed 32 placings, and has a work of separation of 3.79 J/m² for this one", "ThP ends, before relaxing and in one cell of its face, in ThP, ThP at 2.9 Å"], "other_endings": [], "bonding": "shortest distance across 2.32 Å (Pd–P, the film's atom first); contacts within 1.17 times their covalent radii and 0.7 Å of both atoms' shortest: Pd–P 8.8 per nm² at 2.32–2.56 Å, Pd–Th 11.7 per nm² at 2.56–2.99 Å", "structure": {"cell_A": [[8.279, 0.0, 0.0], [0.0, 8.279, 0.0], [0.0, 0.0, 34.56]], "symbols": "Th P Th P Th P Th P Th P Th P Th P Th P Th P Th P Th P Th P Th P Th P Th P Th P Pd Pd Pd Pd Pd Pd Pd Pd Pd Pd Pd Pd Pd Pd Pd Pd Pd Pd Pd Pd Pd Pd Pd Pd Pd Pd Pd Pd Pd Pd Pd Pd Pd Pd Pd Pd Pd Pd Pd Pd Pd Pd Pd Pd Pd Pd Pd Pd Pd Pd Pd Pd Pd Pd", "substrate_atoms": 32, "positions_from_the_learned_potential_A": [[2.08, 2.07, 7.12], [0.01, 8.28, 6.92], [0.0, 0.0, 9.91], [2.07, 2.07, 9.9], [2.07, 2.06, 12.78], [8.27, 0.0, 12.83], [8.27, 8.27, 15.74], [2.07, 2.0, 15.6], [2.08, 6.21, 7.12], [0.01, 4.14, 6.92], [0.0, 4.14, 9.91], [2.07, 6.21, 9.9], [2.07, 6.22, 12.78], [0.0, 4.14, 12.83], [0.09, 4.13, 15.75], [2.07, 6.26, 15.59], [6.22, 2.07, 7.12], [4.15, 8.28, 6.92], [4.14, 0.0, 9.91], [6.21, 2.07, 9.9], [6.21, 2.08, 12.86], [4.16, 0.0, 12.83], [4.15, 8.27, 15.75], [6.21, 2.1, 15.83], [6.22, 6.21, 7.12], [4.15, 4.14, 6.92], [4.14, 4.14, 9.91], [6.21, 6.21, 9.9], [6.21, 6.2, 12.86], [4.14, 4.14, 12.83], [4.05, 4.14, 15.75], [6.21, 6.17, 15.83], [6.21, 6.91, 27.64], [4.83, 0.01, 25.73], [6.21, 6.91, 23.8], [4.81, 0.01, 21.89], [6.21, 6.85, 20.05], [4.87, 0.01, 18.22], [0.69, 6.91, 27.64], [7.59, 0.01, 25.73], [0.69, 6.91, 23.8], [7.61, 0.01, 21.89], [0.73, 6.87, 19.94], [7.56, 0.01, 18.21], [3.45, 6.91, 27.64], [2.07, 0.01, 25.73], [3.45, 6.91, 23.8], [2.07, 0.01, 21.88], [3.42, 6.87, 19.94], [2.08, 0.01, 17.87], [6.21, 4.15, 27.64], [4.83, 5.53, 25.73], [6.21, 4.15, 23.8], [4.81, 5.5, 21.88], [6.21, 4.15, 19.89], [4.86, 5.61, 17.88], [0.69, 4.15, 27.64], [7.59, 5.53, 25.73], [0.69, 4.15, 23.8], [7.61, 5.5, 21.88], [0.69, 4.15, 19.79], [7.56, 5.62, 17.88], [3.45, 4.15, 27.64], [2.07, 5.53, 25.73], [3.45, 4.15, 23.8], [2.07, 5.5, 21.85], [3.45, 4.15, 19.79], [2.07, 5.56, 17.8], [6.21, 1.39, 27.64], [4.83, 2.77, 25.73], [6.21, 1.39, 23.8], [4.81, 2.8, 21.88], [6.21, 1.45, 20.06], [4.86, 2.68, 17.89], [0.69, 1.39, 27.64], [7.59, 2.77, 25.73], [0.69, 1.39, 23.8], [7.61, 2.8, 21.88], [0.73, 1.43, 19.95], [7.56, 2.68, 17.89], [3.45, 1.39, 27.64], [2.07, 2.77, 25.73], [3.45, 1.39, 23.8], [2.07, 2.8, 21.85], [3.42, 1.42, 19.95], [2.07, 2.73, 17.8]], "relaxed_positions_A": [[2.08, 2.07, 7.12], [0.01, 8.28, 6.92], [0.0, 0.0, 9.91], [2.07, 2.07, 9.9], [2.07, 2.06, 12.76], [8.27, -0.0, 12.86], [8.28, 8.28, 15.8], [2.07, 2.02, 15.6], [2.08, 6.21, 7.12], [0.01, 4.14, 6.92], [0.0, 4.14, 9.91], [2.07, 6.21, 9.9], [2.07, 6.22, 12.76], [0.0, 4.14, 12.83], [0.08, 4.14, 15.72], [2.07, 6.26, 15.59], [6.22, 2.07, 7.12], [4.15, 8.28, 6.92], [4.14, 0.0, 9.91], [6.21, 2.07, 9.9], [6.21, 2.08, 12.82], [4.15, -0.0, 12.86], [4.15, 8.28, 15.8], [6.21, 2.12, 15.79], [6.22, 6.21, 7.12], [4.15, 4.14, 6.92], [4.14, 4.14, 9.91], [6.21, 6.21, 9.9], [6.21, 6.2, 12.82], [4.14, 4.14, 12.83], [4.07, 4.14, 15.72], [6.21, 6.16, 15.79], [6.21, 6.91, 27.7], [4.83, 0.01, 25.79], [6.21, 6.91, 23.86], [4.81, 0.01, 21.95], [6.21, 6.85, 20.1], [4.87, 0.01, 18.26], [0.69, 6.91, 27.7], [7.59, 0.01, 25.79], [0.69, 6.91, 23.86], [7.61, 0.01, 21.95], [0.72, 6.86, 19.99], [7.56, 0.01, 18.26], [3.45, 6.91, 27.7], [2.07, 0.01, 25.79], [3.45, 6.91, 23.86], [2.07, 0.01, 21.92], [3.42, 6.85, 19.99], [2.07, 0.01, 17.95], [6.21, 4.15, 27.7], [4.83, 5.53, 25.79], [6.21, 4.15, 23.86], [4.81, 5.5, 21.93], [6.21, 4.15, 19.94], [4.87, 5.61, 17.9], [0.69, 4.15, 27.7], [7.59, 5.53, 25.79], [0.69, 4.15, 23.86], [7.61, 5.5, 21.93], [0.69, 4.15, 19.82], [7.55, 5.61, 17.89], [3.45, 4.15, 27.7], [2.07, 5.53, 25.79], [3.45, 4.15, 23.86], [2.07, 5.5, 21.9], [3.45, 4.15, 19.83], [2.07, 5.56, 17.81], [6.21, 1.39, 27.7], [4.83, 2.77, 25.79], [6.21, 1.39, 23.86], [4.81, 2.79, 21.93], [6.21, 1.45, 20.1], [4.87, 2.68, 17.9], [0.69, 1.39, 27.7], [7.59, 2.77, 25.79], [0.69, 1.39, 23.86], [7.61, 2.79, 21.93], [0.72, 1.44, 19.99], [7.55, 2.68, 17.9], [3.45, 1.39, 27.7], [2.07, 2.77, 25.79], [3.45, 1.39, 23.86], [2.07, 2.8, 21.9], [3.42, 1.44, 19.99], [2.07, 2.73, 17.81]], "largest_force_eV_per_A": 0.02}, "run_times": ["structure search with the learned potential PET-MAD and D3 (86 atoms): 95 s on 16 vCPUs (AMD EPYC).", "r²SCAN+rVV10 relaxation of a slab in our DFT code, 3 runs (32 to 86 atoms): 20 to 167 s each on 16 vCPUs (AMD EPYC).", "r²SCAN+rVV10 single point of a slab in our DFT code, 3 runs (32 to 86 atoms): 14 to 146 s each on 16 vCPUs (AMD EPYC)."]}